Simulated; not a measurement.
{"formula": "KLiPu2O4", "space_group": "Cmcm", "property": "magnetic ordering temperature, exchange couplings and magnons", "method": {"name": "r²SCAN+U (U = 1 eV on Pu) fit to collinear orders' energies, with a classical Monte Carlo", "program": "The DFT code and UppASD 6.0.2", "known_error": "Our tests had too few crystals with such spins to give its error."}, "notes": ["These values belong to the calculated collinear order, which may well not be the real one, and another order would have others.", "The couplings are from the energies of collinear orders, with the relaxed crystal held. 19 runs were made, in cells of up to 32 atoms. The k-meshes have 40 to 80 points. The order's distortion, which is averaged out of the structure, is left out of these runs too. It lowers the calculated order, so the model can understate that order's stability and its ordering temperature.", "The Curie–Weiss temperature is much rougher than an ordering temperature, and can have the wrong sign where couplings compete.", "With the same couplings, quantum spins S would have mean-field and Curie–Weiss temperatures (S + 1)/S times as large as these classical ones.", "With a U the couplings and magnons may still be too strong. Classical spins order too low, which can hide that in the temperature.", "The remaining notes are on the crystal's structure and ground state.", "With spin–orbit coupling a gap in r²SCAN+U is usually too narrow, so it needn't be nearer the real one than the gap without.", "r²SCAN+U can choose the wrong magnetic order, or give one to a crystal that really has none."], "caution": "Some of these results are doubtful; see the notes after them.", "values": {"curie_temperature_K": null}, "structure": {"cell": {"a": 3.58, "b": 11.907, "c": 11.753}, "sites": [["K", "4c", 0, 0.0989, 0.25], ["Li", "4c", 0, 0.8211, 0.25], ["Pu", "8f", 0, 0.3693, 0.0568], ["O", "4a", 0, 0, 0], ["O", "4c", 0, 0.4061, 0.25], ["O", "8f", 0, 0.2499, 0.6045]], "relaxed_in": "r²SCAN+U (U = 1 eV on Pu)", "starting_structure": "a calculated one from the Alexandria database"}, "ground_state": {"method": "r²SCAN+U", "program": "dft", "energy_above_hull_meV_per_atom": 10, "magnetic_order": "ferromagnetic"}, "notes_on_the_results": {"notes": ["The fit is too poor for any of the figures below to be given as a value. Such a misfit comes from couplings of more than two spins, from orbitals that are filled differently in different orders, or from longer couplings than could be fitted.", "They are fitted to E = −Σ J e·e over pairs of unit vectors, so a positive J favours parallel spins. There are 7 couplings, out to 6.2 Å, which take in those of longer bonds. Of the couplings, 3 are too small to tell from none, and taken as none. The fit has no separate term for one bond within that reach, at 6.22 Å, so its coupling is either missing or taken in by others. The model lacks a coupling between spins two steps apart along a row of neighbours, at 7.2 Å, which no order in a merely doubled cell can show. The fit misses the energies by 2.5 meV per spin, where those energies span 20 meV per spin. The spins are Pu 5.0 μB, by the orders' net moments. Spin–orbit coupling is left out, and the functional describes the f moments of Pu badly, so what follows may be far from the truth.", "The chief couplings in meV, each with the first atom's number of such neighbours: Pu–Pu +4.95 (1 at 3.39 Å), +5.19 (2 at 3.58 Å), −2.34 (2 at 3.61 Å), +1.55 (4 at 6.22 Å).", "All of one atom's couplings add up to: Pu +16.8 meV.", "Cooled in UppASD, the model ends in a spiral or canted state, 0.81 meV per spin below this order. That gain is 8.7% of the cooled state's energy. In that state the Pu–Pu pairs at 3.39 Å that are parallel in this order have a mean cosine of +0.44, and the Pu–Pu pairs at 3.61 Å that are parallel in this order have a mean cosine of −0.32. The gain is under twice what the fit misses its own energies by, so it doesn't show which state is really lower.", "In a classical Monte Carlo (UppASD) the cooled state orders at 29 K, against 71 K in mean field. That state isn't the collinear order that was calculated. In one direction its order has next to no stiffness, since its layers or chains are hardly coupled or since couplings cancel, and a lone layer or chain of such spins never quite orders. So the Monte Carlo's figure is only an estimate: the temperature at which the order spreads across the finite sample that was simulated, or across one of its layers. Whether and where the real crystal orders would depend on its anisotropy and on quantum fluctuations, which are left out. The Curie–Weiss temperature is +65 K for these classical spins.", "The remaining notes are on the crystal's structure and ground state.", "The ground state's moments on plutonium are the spins alone, without the orbital moments that spin–orbit coupling brings. The real moments on plutonium, and their order, may be quite different, or they may vanish.", "An order of the f orbitals shifts atoms by up to 0.04 Å, which is averaged out in the structure that is given."]}, "run_times": {"this_property": ["r²SCAN+U single point, 18 runs (spin-polarised): from 1.8 min to 24 min (both of those: 32 atoms, 40 k-points) on 16 vCPUs, summing to 2.1 h.", "r²SCAN+U single point (16 atoms, 80 k-points, spin-polarised): 8.2 min on 4 vCPUs (Intel Xeon).", "r²SCAN+U single point, with its SCF unconverged (16 atoms, 80 k-points, spin-polarised): 11 min on 4 vCPUs (Intel Xeon).", "UppASD, classical Heisenberg Monte Carlo temperature scan with the model's ground state (4 spins and 18 couplings per cell, supercells of some thousands of spins): 30 s on 16 vCPUs (AMD EPYC).", "Together these used 34 vCPU-hours."]}}